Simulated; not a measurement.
{"material": "amorphous Sn₅₈In₃₁Ge₁₁ oxide", "nominal_atomic_percent": {"Ge": 3.87, "In": 10.9, "O": 64.85, "Sn": 20.39}, "how_its_cells_were_made": "The learned potential PET-MAD-S 1.6 cooled 6 melts of about 100 atoms (starting temperature 3500 to 4100 K) at 77 to 91 K/ps, with its pressure corrected to DFT's, to 45% of their starting temperature, and then to 300 K in a few ps. VASP, in r²SCAN+rVV10 without spin, then relaxed each glass's atoms and volume at 0 K. Springs kept the hot anions from pairing. So fast a quench leaves more disorder than a real glass has, and the composition may really crystallise or unmix.", "cells": 6, "density": {"method": "The volume that VASP's r²SCAN+rVV10 gave after the learned potential's quench.", "known_error": "It was 4% from the measured density (root mean square) in 45 oxide glasses and dense films.", "g_per_cm3": 6.44}, "thermal_conductivity": {"method": "Calculated by the harmonic theory of Allen and Feldman, in r²SCAN+rVV10 without spin, by our plane-wave PAW DFT code. That relaxed each cell's atoms again at its volume, to 0.003 eV/Å, and found its force constants by perturbation theory, at 500 eV and Γ. They were interpolated to 4×4×4 wavevectors, with the long-ranged forces of the Born charges. A mode's diffusivity sums its couplings to the others by the heat flux, and we gave that sum's delta function a Gaussian's standard deviation of 1 to 1.1 meV, which is four spacings of the lower half of the modes. The modes have Bose–Einstein statistics, and the structure is frozen at every temperature. Anharmonicity, the long free paths of sound waves, any electrons' heat and a film's interfaces are left out.", "known_error": "It usually reads low, and it failed its check on films. For about 55 bulk oxide glasses at room temperature, it gave a median 0.8 of the measured value, and 0.65 to 1.1 for eight in ten. About a quarter of those were measured as diffusivities, which we multiplied by our own heat capacities. For 19 oxide and nitride films the median was 0.8 too, but that range was 0.5 to 1.6, and it predicted the changes between one laboratory's films no better than assuming none. In–Zn and In–Ga–Zn oxides read 0.45 to 0.75, and no oxide of Hf or Zr could be checked. Other temperatures are nearly unchecked, and the cold values can be much lower still, as Si₃N₄'s was at 100 K.", "numerical_tests": "In tests on three to fourteen oxide cells each, other k-points, a higher cutoff or HSE06 moved the value at 300 K by under 2%. Twice the atoms moved Al₂O₃'s by 2%, and SiO₂'s by −1 ± 8%. VASP's force constants, with our own sum, agreed within 3% in two cells.", "at_300_k_w_per_m_k": 0.772, "its_standard_error_over_the_cells": 0.01, "by_cell_at_300_k_w_per_m_k": {"1": 0.767, "2": 0.729, "3": 0.796, "4": 0.822, "5": 0.75, "6": 0.768}, "thermal_diffusivity_at_300_k_mm2_per_s": 0.317, "by_temperature_w_per_m_k": {"100 K": 0.427, "150 K": 0.563, "200 K": 0.658, "250 K": 0.725, "300 K": 0.772, "400 K": 0.83, "500 K": 0.863, "600 K": 0.882}}, "minimum_thermal_conductivity": {"method": "Cahill and Pohl's formula, for comparison, with the speeds of sound from Voigt's averages of VASP's r²SCAN+rVV10 elastic constants. For those a learned potential proposed how the ions follow a strain.", "known_error": "For about 75 oxides and nitrides, the value at 300 K was a median 1.0 times the measured one, and 0.7 to 1.6 for eight in ten. Such cells' Young's moduli average about a fifth under the measured ones, so the speeds are probably a tenth low.", "longitudinal_and_transverse_speeds_km_per_s": [5.08, 2.59], "at_300_k_w_per_m_k": 0.93, "at_high_temperature_w_per_m_k": 1.0}, "thermodynamics": {"method": "Our harmonic sums over the same r²SCAN+rVV10 modes of our DFT code, at constant volume.", "known_error": "They weren't checked against measurements. They leave out anharmonicity, expansion, the glass transition and the configurational entropy.", "heat_capacity_j_per_g_k": {"100 K": 0.161, "150 K": 0.238, "200 K": 0.299, "250 K": 0.344, "300 K": 0.378, "400 K": 0.421, "500 K": 0.446, "600 K": 0.461}, "vibrational_entropy_at_300_k_j_per_k_and_mole_of_atoms": 20.2, "zero_point_energy_mev_per_atom": 67.8}, "vibrations": {"method": "Our sums over the same harmonic r²SCAN+rVV10 modes and Allen–Feldman diffusivities of our DFT code, with the cells pooled. A participation ratio is 1 where all atoms share a mode's energy equally.", "known_error": "They weren't checked against measurements. In four cells of various glasses, VASP's wavenumbers agreed within about 5 cm⁻¹ (root mean square). So small a cell describes the lowest band poorly, and overstates a localised mode's participation ratio.", "columns": ["per cent of the modes", "their mean diffusivity in mm²/s", "per cent of the conductivity at 300 K", "their mean participation ratio at Γ", "per cent of the infrared intensity at Γ, by the Born charges of every cell"], "by_wavenumber_per_cm": {"0 to 50": [1.7, 0.884, 6.1, 0.2, 0.2], "50 to 100": [7.8, 0.515, 16.6, 0.27, 1.0], "100 to 150": [10.3, 0.439, 18.4, 0.31, 1.9], "150 to 200": [9.4, 0.379, 14.0, 0.38, 3.9], "200 to 250": [9.5, 0.296, 10.7, 0.39, 6.6], "250 to 300": [7.9, 0.238, 6.8, 0.37, 7.6], "300 to 350": [6.4, 0.206, 4.6, 0.32, 9.1], "350 to 400": [5.3, 0.19, 3.2, 0.25, 9.1], "400 to 450": [5.5, 0.211, 3.5, 0.24, 9.5], "450 to 500": [6.2, 0.24, 4.1, 0.26, 12.3], "500 to 550": [5.9, 0.245, 3.7, 0.25, 10.8], "550 to 600": [5.4, 0.235, 2.9, 0.23, 7.9], "600 to 650": [5.2, 0.22, 2.4, 0.21, 6.9], "650 to 700": [4.9, 0.188, 1.7, 0.17, 5.5], "700 to 750": [4.3, 0.134, 1.0, 0.13, 3.5], "750 to 800": [2.7, 0.086, 0.3, 0.08, 2.5], "800 to 850": [1.1, 0.033, 0.0, 0.04, 1.0], "850 to 900": [0.4, 0.017, 0.0, 0.02, 0.6]}}, "dielectric_response": {"method": "Perturbation theory in r²SCAN+rVV10 by our DFT code, on a shifted 2×2×2 mesh, with the ions' part from the harmonic modes at Γ. One soft mode can dominate that part in a cell, so these are medians over every cell.", "known_error": "These weren't themselves checked against measurements. In 356 oxide cells both constants were a median 2% above those of a method in VASP, whose static constant erred by about 25% against measured oxides. That one was 1.6 to 1.8 times too high for five of nine films with much La or Zr, and only 0.4 to 0.6 of the four highest measured constants, those of Nb₂O₅, SrTa₂O₆, LaLuO₃ and a bismuth borate.", "electronic_dielectric_constant": 4.23, "static_dielectric_constant": 14.6, "mean_born_charges_e": {"Ge": 3.65, "In": 3.39, "O": -2.06, "Sn": 4.04}}, "run_times": ["r²SCAN+rVV10 relaxation, perturbation theory with a field and Allen–Feldman sums in our DFT code, 6 runs (97 to 102 atoms): 598 to 794 s each on 16 vCPUs (AMD EPYC, Intel Xeon)."]}